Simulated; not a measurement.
{"formula": "Ga8O5(BO4)(BO3)3", "space_group": "Cm", "property": "dielectric response", "method": {"name": "r²SCAN perturbation theory, at 0 K", "program": "dft", "known_error": "In our tests against measurements, in r²SCAN, electronic permittivities of main-group and closed-shell compounds were typically 4% too high (65 crystals), and static ones under 20 were 4% off (85, mostly measured at room temperature)."}, "notes": ["The indices and the reflectance, at normal incidence, hold well below the gap and above the vibrations, and the polarisability is by Clausius and Mossotti's relation. A single permittivity is a mean over directions, and the single index and the reflectance follow from the mean electronic permittivity. The principal indices are listed lowest first, and the birefringence is their spread.", "Tensors have x along a and y in the plane of a and b, and a Born tensor is that of the atom at its site's listed position, with a row for each direction of the field. An element's sites are numbered in the structure's order.", "The listed frequencies are harmonic, at Γ and transverse, with each degenerate set given once. Stability away from Γ wasn't calculated.", "The static permittivity is for a cell that keeps its shape, so it leaves out any part from a piezoelectric strain.", "The remaining notes are on the crystal's structure and ground state.", "The gap in r²SCAN is typically 20 to 30% too narrow, by our tests."], "caution": "The crystal's structure or ground state is in some doubt; see the notes after the results.", "values": {"static_permittivity": 7.83, "electronic_permittivity": 3.0, "ionic_permittivity": 4.83, "refractive_index": 1.73, "principal_refractive_indices": [1.703, 1.723, 1.771], "birefringence": 0.068, "reflectance_below_the_gap": 0.072, "electronic_polarisability_Å3_per_formula_unit": 32.4, "static_permittivity_tensor": [[7.73, 0, 0.13], [0, 7.27, 0], [0.13, 0, 8.5]], "electronic_permittivity_tensor": [[2.95, 0, 0.03], [0, 3.14, 0], [0.03, 0, 2.92]], "born_charges_e": [{"site": "Ga1", "mean": 2.89, "tensor": [[2.88, 0, 0.28], [0, 3.03, 0], [0.39, 0, 2.77]]}, {"site": "Ga2", "mean": 2.92, "tensor": [[2.91, 0, 0.31], [0, 2.93, 0], [0.45, 0, 2.93]]}, {"site": "Ga3", "mean": 3.08, "tensor": [[3.35, 0, -0.56], [0, 2.96, 0], [-0.46, 0, 2.93]]}, {"site": "Ga4", "mean": 2.92, "tensor": [[2.79, 0, -0.2], [0, 2.85, 0], [-0.22, 0, 3.12]]}, {"site": "Ga5", "mean": 3.14, "tensor": [[3.24, -0.1, -0.03], [0.04, 3.32, -0.08], [-0.14, -0.11, 2.86]]}, {"site": "Ga6", "mean": 3.24, "tensor": [[3.06, 0.17, 0.1], [0.11, 3.36, 0.02], [0.27, 0.07, 3.29]]}, {"site": "B1", "mean": 2.65, "tensor": [[2.79, 0, 0.22], [0, 2.7, 0], [-0.61, 0, 2.46]]}, {"site": "B2", "mean": 2.2, "tensor": [[1.49, 0, 1.19], [0, 3.06, 0], [1.15, 0, 2.06]]}, {"site": "B3", "mean": 2.26, "tensor": [[2.0, 0, 1.3], [0, 3.06, 0], [1.26, 0, 1.73]]}, {"site": "B4", "mean": 2.28, "tensor": [[1.33, 0, -1.11], [0, 3.06, 0], [-1.24, 0, 2.46]]}, {"site": "O1", "mean": -1.65, "tensor": [[-2.3, 0, -0.53], [0, -1.14, 0], [-0.17, 0, -1.52]]}, {"site": "O2", "mean": -2.02, "tensor": [[-1.91, 0, 0.21], [0, -1.88, 0], [0.13, 0, -2.27]]}, {"site": "O3", "mean": -1.99, "tensor": [[-1.69, 0, 0.15], [0, -1.86, 0], [0.12, 0, -2.41]]}, {"site": "O4", "mean": -1.96, "tensor": [[-2.33, 0, 0.77], [0, -1.77, 0], [0.96, 0, -1.78]]}, {"site": "O5", "mean": -1.88, "tensor": [[-1.94, 0, -1.07], [0, -1.73, 0], [-1.05, 0, -1.96]]}, {"site": "O6", "mean": -1.86, "tensor": [[-1.71, 0, -1.04], [0, -1.76, 0], [-0.95, 0, -2.1]]}, {"site": "O7", "mean": -1.94, "tensor": [[-1.69, 0, 0.89], [0, -1.67, 0], [0.8, 0, -2.45]]}, {"site": "O8", "mean": -1.93, "tensor": [[-1.57, 0, 0.55], [0, -2.0, 0], [0.47, 0, -2.21]]}, {"site": "O9", "mean": -1.93, "tensor": [[-2.14, 0, -0.44], [0, -1.95, 0], [-0.32, 0, -1.7]]}, {"site": "O10", "mean": -1.87, "tensor": [[-2.35, 0, -0.37], [0, -1.03, 0], [-0.39, 0, -2.21]]}, {"site": "O11", "mean": -1.84, "tensor": [[-1.47, 0.51, -0.58], [0.58, -2.57, 0.19], [-0.62, 0.18, -1.49]]}, {"site": "O12", "mean": -1.88, "tensor": [[-1.54, 0.1, 0.59], [0.09, -2.59, -0.65], [0.64, -0.62, -1.52]]}, {"site": "O13", "mean": -1.88, "tensor": [[-1.56, -0.29, 0.26], [-0.22, -2.41, -0.66], [0.38, -0.58, -1.68]]}, {"site": "O14", "mean": -1.87, "tensor": [[-1.68, 0.07, -0.63], [0.17, -2.55, 0.42], [-0.71, 0.32, -1.39]]}], "infrared_active_frequencies_cm-1": [76, 104, 118, 122, 130, 140, 146, 150, 153, 159, 162, 164, 175, 181, 195, 200, 201, 213, 220, 222, 232, 240, 244, 245, 258, 272, 280, 284, 290, 296, 297, 323, 330, 348, 350, 353, 358, 375, 376, 386, 395, 400, 409, 438, 474, 474, 494, 497, 512, 516, 522, 526, 550, 562, 572, 610, 612, 619, 642, 656, 657, 667, 673, 673, 681, 702, 704, 712, 727, 728, 745, 768, 783, 801, 819, 847, 934, 971, 994, 1003, 1030, 1208, 1235, 1245, 1282, 1316, 1380], "permittivity_that_each_adds": [0.01, 0.1, 0.17, 0.02, 0.0, 0.17, 0.0, 0.0, 0.02, 0.0, 0.08, 0.02, 0.03, 0.0, 0.25, 0.01, 0.16, 0.0, 0.02, 0.07, 0.05, 0.0, 0.1, 0.03, 0.01, 0.22, 0.03, 0.12, 0.1, 0.12, 0.12, 0.19, 0.17, 0.04, 0.3, 0.0, 0.2, 0.08, 0.18, 0.05, 0.05, 0.11, 0.04, 0.03, 0.02, 0.16, 0.01, 0.09, 0.02, 0.03, 0.01, 0.1, 0.0, 0.05, 0.0, 0.09, 0.06, 0.01, 0.05, 0.0, 0.03, 0.01, 0.01, 0.01, 0.0, 0.01, 0.0, 0.06, 0.02, 0.01, 0.01, 0.05, 0.02, 0.02, 0.0, 0.03, 0.04, 0.0, 0.0, 0.0, 0.04, 0.06, 0.04, 0.05, 0.03, 0.09, 0.01], "other_optical_frequencies_cm-1": [], "highest_polar_longitudinal_frequency_cm-1": 1393}, "structure": {"cell": {"a": 15.157, "b": 5.738, "c": 10.84, "beta": 134.01}, "sites": [["Ga", "2a", 0, 0, 0], ["Ga", "2a", 0.014, 0, 0.5555], ["Ga", "2a", 0.1478, 0, 0.4558], ["Ga", "2a", 0.8184, 0, 0.1646], ["Ga", "4b", 0.2423, 0.2491, 0.3237], ["Ga", "4b", 0.2455, 0.2474, 0.8314], ["B", "2a", 0.2048, 0, 0.0426], ["B", "2a", 0.4914, 0, 0.0368], ["B", "2a", 0.4916, 0, 0.5978], ["B", "2a", 0.7285, 0, 0.5608], ["O", "2a", 0.0735, 0, 0.9248], ["O", "2a", 0.127, 0, 0.245], ["O", "2a", 0.1935, 0, 0.6727], ["O", "2a", 0.2475, 0, 0.9548], ["O", "2a", 0.3659, 0, 0.478], ["O", "2a", 0.6141, 0, 0.1747], ["O", "2a", 0.7501, 0, 0.7058], ["O", "2a", 0.7858, 0, 0.9693], ["O", "2a", 0.8491, 0, 0.4249], ["O", "2a", 0.9879, 0, 0.3558], ["O", "4b", 0.0581, 0.2953, 0.66], ["O", "4b", 0.2178, 0.2927, 0.4862], ["O", "4b", 0.2584, 0.2127, 0.162], ["O", "4b", 0.4263, 0.2079, 0.9642]], "relaxed_in": "r²SCAN", "starting_structure": "a calculated one from the Materials Project"}, "ground_state": {"method": "r²SCAN", "program": "dft", "energy_above_hull_meV_per_atom": 31, "magnetic_order": "none"}, "notes_on_the_results": {"notes": ["Of the 4.83 that the ions add to the mean permittivity, 0.30 comes from the vibration at 350 cm⁻¹ (kinetic energy 77% O and 20% Ga). The lowest vibration that adds 0.1 or more is at 118 cm⁻¹ (64% Ga and 35% O), and adds 0.17. The polar vibrations' mean frequency, weighted by what each adds and taken over inverse squares, is 251 cm⁻¹.", "The lowest optical vibration's kinetic energy is 51% O and 41% Ga, and the highest one's 70% B and 30% O.", "The remaining notes are on the crystal's structure and ground state.", "Learned potentials relaxed some other structures of this formula and put them higher, and DFT didn't calculate them, so one may still be lower."]}, "run_times": {"this_property": ["r²SCAN DFPT Γ-point phonons, permittivity and Born charges with their ground state (30 atoms, 36 k-points, further k-points of its own for the field's response): 1.7 min on 16 vCPUs (AMD EPYC)."]}}